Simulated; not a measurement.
{"formula": "HgGa4P4Se", "space_group": "R3m", "property": "Raman spectrum", "method": {"name": "harmonic modes at Γ, from force constants, Born charges and Raman tensors by perturbation theory in r²SCAN, with Placzek's formula for a powder's areas at 532 nm and 300 K, off resonance", "program": "The DFT code, with our own scripts for the modes, their symmetries and their areas", "known_error": "In our tests on 40 insulators, half of 110 measured Raman lines were met within 1.4%, and nine in ten within 7%; the line of largest area was the one that is measured strongest in 8 of 10 crystals (whose spectra we took from memory), and no efficiency was set against a measured one."}, "notes": ["Strongest means of largest area. Widths aren't calculated, and a narrow line may stand taller.", "Only a few kinds of bond are examined in naming a mode's motion, so it may also stretch others.", "Stability away from Γ wasn't calculated.", "The values leave out spin–orbit coupling.", "The remaining notes are on the crystal's structure and ground state.", "With spin–orbit coupling a gap in r²SCAN is usually too narrow, so it needn't be nearer the real one than the gap without."], "caution": "Some of these results are doubtful; see the notes after them.", "structure": {"cell": {"a": 3.904, "c": 49.27}, "sites": [["Hg", "3a", 0, 0, 0], ["Ga", "3a", 0, 0, 0.1919], ["Ga", "3a", 0, 0, 0.398], ["Ga", "3a", 0, 0, 0.5885], ["Ga", "3a", 0, 0, 0.795], ["P", "3a", 0, 0, 0.0494], ["P", "3a", 0, 0, 0.2399], ["P", "3a", 0, 0, 0.4461], ["P", "3a", 0, 0, 0.843], ["Se", "3a", 0, 0, 0.6374]], "relaxed_in": "r²SCAN", "starting_structure": "a calculated one, made by putting other elements into a structure from the Materials Project or the Crystallography Open Database and relaxing it with the learned potential PET-OMat"}, "values": {"lines_allowed_by_symmetry": 18, "strongest_line_cm-1": 129, "strongest_line_percent_of_area": 35, "strongest_line_efficiency_1e-9_per_cm_per_sr": 990, "total_efficiency_1e-9_per_cm_per_sr": 2800, "lines": [{"frequency_cm-1": 24, "symmetry": "E", "area_percent_of_strongest": null, "kinetic_energy_and_motion": "Hg 54%, Ga 28%"}, {"frequency_cm-1": 52, "symmetry": "E", "area_percent_of_strongest": 1, "kinetic_energy_and_motion": "Ga 71%, P 28%"}, {"frequency_cm-1": 68, "symmetry": "E", "area_percent_of_strongest": 31, "kinetic_energy_and_motion": "Ga 72%, P 27%"}, {"frequency_cm-1": 81, "symmetry": "E", "area_percent_of_strongest": "<1", "kinetic_energy_and_motion": "Ga 74%, P 26%"}, {"frequency_cm-1": 103, "symmetry": "A1", "area_percent_of_strongest": 3, "kinetic_energy_and_motion": "Hg 48%, Ga 35%, P 16%"}, {"frequency_cm-1": 122, "symmetry": "A1", "area_percent_of_strongest": 25, "kinetic_energy_and_motion": "Ga 63%, Se 20%, P 16%"}, {"frequency_cm-1": 129, "symmetry": "E", "area_percent_of_strongest": 100, "kinetic_energy_and_motion": "Se 81%, Hg 16%"}, {"frequency_cm-1": 178, "symmetry": "A1", "area_percent_of_strongest": 1, "kinetic_energy_and_motion": "Ga 58%, Hg 17%, Se 16%"}, {"frequency_cm-1": 211, "symmetry": "A1", "area_percent_of_strongest": 1, "kinetic_energy_and_motion": "Ga 84%"}, {"frequency_cm-1": 261, "symmetry": "A1", "area_percent_of_strongest": 1, "kinetic_energy_and_motion": "Ga 55%, Se 42%; stretches Ga–Se"}, {"frequency_cm-1": 346, "symmetry": "E", "area_percent_of_strongest": 5, "kinetic_energy_and_motion": "P 72%, Ga 28%; stretches Ga–P"}, {"frequency_cm-1": 347, "symmetry": "E", "area_percent_of_strongest": "<1", "kinetic_energy_and_motion": "P 73%, Ga 27%; stretches Ga–P"}, {"frequency_cm-1": 347, "symmetry": "E", "area_percent_of_strongest": 22, "kinetic_energy_and_motion": "P 71%, Ga 29%; stretches Ga–P"}, {"frequency_cm-1": 351, "symmetry": "E", "area_percent_of_strongest": 26, "kinetic_energy_and_motion": "P 72%, Ga 28%; stretches Ga–P"}, {"frequency_cm-1": 353, "symmetry": "A1", "area_percent_of_strongest": 48, "kinetic_energy_and_motion": "P 85%"}, {"frequency_cm-1": 361, "symmetry": "A1", "area_percent_of_strongest": 6, "kinetic_energy_and_motion": "P 88%; stretches Ga–P"}, {"frequency_cm-1": 374, "symmetry": "A1", "area_percent_of_strongest": 8, "kinetic_energy_and_motion": "P 81%, Ga 18%; stretches Ga–P"}, {"frequency_cm-1": 378, "symmetry": "A1", "area_percent_of_strongest": 9, "kinetic_energy_and_motion": "P 77%, Ga 22%; stretches Ga–P"}], "optical_modes_by_where_symmetry_allows_them": {"Raman and infrared": "9A1 + 9E"}, "mean_electronic_permittivity": 9.78}, "ground_state": {"method": "r²SCAN", "program": "dft", "energy_above_hull_meV_per_atom": 29, "magnetic_order": "none"}, "notes_on_the_results": {"notes": ["Its lines under 50 cm⁻¹ aren't counted among the strongest, in the shares or in the efficiencies. They lie close to the laser's own line, and their areas go nearly as the inverse square of an unsure frequency. As calculated, and in percent of the strongest line above 50 cm⁻¹, the area is 626 at 24 cm⁻¹.", "For the three strongest lines above 50 cm⁻¹, the sites with at least 15% of the kinetic energy are: Se (81%) and Hg (16%) in the E line at 129 cm⁻¹; P1 (71%) in the A1 line at 353 cm⁻¹; Ga2 (20%), Ga1 (19%), Ga4 (17%) and Ga3 (15%) in the E line at 68 cm⁻¹. An element's sites are numbered in the structure's order.", "With a least direct gap of only 1.20 eV in r²SCAN, the Raman strengths are rough, and in our test a gap of 1.2 eV gave ZnO the wrong strongest line. They grow fast as a gap narrows, so any error in the gap shows in them, and a laser of 2.33 eV that is near the real gap, or above it, gives other strengths, by resonance.", "Polar modes are given at their transverse frequencies, with only the Raman area that is scattered within about 15 cm⁻¹ of those. Their longitudinal and oblique waves scatter at other frequencies, up to 386 cm⁻¹, and are left out of the lines, the total and the shares.", "The remaining notes are on the crystal's structure and ground state.", "Without spin–orbit coupling, a narrow gap in r²SCAN of a compound of Sb, Te, Hg or Tl can be too wide as well as too narrow."]}, "run_times": {"this_property": ["r²SCAN DFPT Γ-point phonons, permittivity and Born charges with their ground state (10 atoms, 128 k-points, 1,024-point k-mesh for the density and further k-points of its own for the field's response): 2.3 min on 16 vCPUs (AMD EPYC).", "r²SCAN DFPT Raman tensors and χ⁽²⁾ with their ground state (10 atoms, 49 k-points, 784-point k-mesh for the density and further k-points of its own for the field's response): 14 min on 16 vCPUs (AMD EPYC).", "Together these used 4.5 vCPU-hours."]}}